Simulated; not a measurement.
{"formula": "FeNi3Rh", "space_group": "P1", "property": "electric field gradients and quadrupole couplings", "method": {"name": "r²SCAN", "program": "our DFT code", "known_error": "In our tests on 74 crystals, none a known magnet or with a U, 83 quadrupole couplings lay typically 10% from the measured ones, but small ones can be far off, and in four salts with nearly degenerate d orbitals Fe's Mössbauer splittings were mostly 1.6 to 3 times too large."}, "notes": ["The gradients are for atoms at rest. Vzz is the tensor's principal value of largest size. A coupling is the size of eQVzz/h, for the isotope's tabulated quadrupole moment Q (Stone, IAEA, INDC(NDS)-0833, 2021). A site's number counts its element's sites in the structure's order.", "The gradients are those of the magnetic state, whose order, uneven filling of the orbitals or slight distortion can give a site a gradient or an asymmetry that the structure's symmetry forbids. Where it makes a site's atoms differ, the largest is given. An NQR line leaves out the hyperfine field of that order, which would split it.", "The remaining notes are on the crystal's structure and ground state.", "r²SCAN puts the magnetic metals Cr, Fe and Co too low in energy beside many of their compounds, so one that has been made can seem unstable, most of all where that element is among its competing phases.", "r²SCAN can give a metal moments that are too large, or that the real one lacks, and can choose the wrong order."], "caution": "Some of these results are doubtful; see the notes after them.", "structure": {"cell": {"a": 4.392, "b": 5.089, "c": 5.695, "alpha": 103.09, "beta": 96.94, "gamma": 106.98}, "sites": [["Fe", "1a", 0, 0, 0], ["Fe", "1a", 0.1921, 0.3973, 0.4123], ["Ni", "1a", 0.1979, 0.9086, 0.405], ["Ni", "1a", 0.3915, 0.2911, 0.8049], ["Ni", "1a", 0.3942, 0.8054, 0.8073], ["Ni", "1a", 0.5943, 0.1963, 0.1994], ["Ni", "1a", 0.7908, 0.0984, 0.6073], ["Ni", "1a", 0.9967, 0.489, 0.0063], ["Rh", "1a", 0.5935, 0.6995, 0.1989], ["Rh", "1a", 0.7968, 0.5966, 0.6085]], "relaxed_in": "r²SCAN", "starting_structure": "a calculated one from the Alexandria database"}, "values": {"sites": {"Fe1": {"Vzz_1e21_V_per_m2": -2.09, "asymmetry": 0.96}, "Fe2": {"Vzz_1e21_V_per_m2": -1.63, "asymmetry": 0.97}, "Ni1": {"Vzz_1e21_V_per_m2": 0.89, "asymmetry": 0.35, "Vzz_axis": "at 37° to its shortest bond (to Fe)", "isotope": "61Ni", "quadrupole_coupling_size_MHz": 3.49, "highest_NQR_line_MHz": 1.78}, "Ni2": {"Vzz_1e21_V_per_m2": 2.0, "asymmetry": 0.83, "Vzz_axis": "at 84° to its shortest bond (to Fe)", "isotope": "61Ni", "quadrupole_coupling_size_MHz": 7.84, "highest_NQR_line_MHz": 4.35}, "Ni3": {"Vzz_1e21_V_per_m2": 2.01, "asymmetry": 0.62, "Vzz_axis": "at 29° to its shortest bond (to Ni)", "isotope": "61Ni", "quadrupole_coupling_size_MHz": 7.87, "highest_NQR_line_MHz": 4.18}, "Ni4": {"Vzz_1e21_V_per_m2": -1.34, "asymmetry": 0.17, "Vzz_axis": "at 62° to its shortest bond (to Ni)", "isotope": "61Ni", "quadrupole_coupling_size_MHz": 5.23, "highest_NQR_line_MHz": 2.63}, "Ni5": {"Vzz_1e21_V_per_m2": -0.99, "asymmetry": 0.54, "Vzz_axis": "at 34° to its shortest bond (to Ni)", "isotope": "61Ni", "quadrupole_coupling_size_MHz": 3.87, "highest_NQR_line_MHz": 2.03}, "Ni6": {"Vzz_1e21_V_per_m2": -1.61, "asymmetry": 0.71, "Vzz_axis": "at 51° to its shortest bond (to Fe)", "isotope": "61Ni", "quadrupole_coupling_size_MHz": 6.3, "highest_NQR_line_MHz": 3.4}, "Rh1": {"Vzz_1e21_V_per_m2": 2.71, "asymmetry": 0.88}, "Rh2": {"Vzz_1e21_V_per_m2": 1.44, "asymmetry": 0.41}}}, "ground_state": {"method": "r²SCAN", "program": "our DFT code", "energy_above_hull_meV_per_atom": 50, "magnetic_order": "ferromagnetic"}, "notes_on_the_results": {"notes": ["By Löwdin's projections, Ni2's d orbitals hold 8.79 electrons, and dxy + dx²−y² − (dxz + dyz)/2 − dz² is +0.03, with z along the axis of Vzz; Ni3's d orbitals hold 8.79 electrons, and dxy + dx²−y² − (dxz + dyz)/2 − dz² is +0.04, with z along the axis of Vzz; Ni6's d orbitals hold 8.77 electrons, and dxy + dx²−y² − (dxz + dyz)/2 − dz² is −0.02, with z along the axis of Vzz. These counts move charge from anions to cations, so they compare only between sites with like neighbours, and to about 0.03 electron. A positive imbalance makes Vzz more positive, but uneven p orbitals, which aren't counted, often outweigh it.", "The gradient at Ni1, Ni2, Ni3, Ni4, Ni5 and Ni6 is less sure than the known error says. In our repeats of gradients over 0.3 × 10²¹ V/m² that passed our other checks, our DFT code's and VASP's sizes differed by over a quarter at 17 of 48 sites of Ni and 12 of 44 of Ir, against 4% of all others.", "At Fe1, Fe2, Rh1 and Rh2, a coarser mesh of k-points may change the gradient by up to a quarter, or by 0.04 × 10²¹ V/m² where it is small.", "Where the asymmetry is near 1, Vzz's sign and axis say little.", "The remaining notes are on the crystal's structure and ground state.", "The ground state leaves out spin–orbit coupling, which is strong on Rh, and can change or remove the moments, and with them the order and any gap."]}, "run_times": {"this_property": ["Our DFT code, r²SCAN single point with electric field gradients, 2 runs (10 atoms, spin-polarised): 8.0 min (1,760 k-points) and 2.1 h (3,456 k-points) on 16 vCPUs (AMD EPYC).", "Our DFT code, r²SCAN single point (10 atoms, 800 k-points, spin-polarised): 5.7 min on 16 vCPUs (AMD EPYC).", "Together these used 37 vCPU-hours."]}}